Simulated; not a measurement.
{"formula": "La2Pd3Zn2", "space_group": "C2/m", "property": "plasma frequency and Fermi velocity", "method": {"name": "r²SCAN", "program": "The DFT code and BoltzTraP2 26.3.1", "known_error": "In our tests on 28 metals, its plasma frequencies missed the measured ones by 13% in the median and were mostly too high, most of all in the magnets Fe and FeSn, at 1.7 and 2.6 times the measured."}, "notes": ["BoltzTraP2 interpolated the bands from 1102 irreducible k-points. The sums over the Fermi surface are at 300 K, without spin–orbit coupling. The plasma frequency is Drude's, unscreened. All electrons are taken to have one mean free path λ, which isn't calculated. Correlations that make electrons heavier are left out."], "values": {"plasma_frequency_eV": 3.35, "rms_fermi_velocity_1e5_m_per_s": 3.85, "resistivity_times_mean_free_path_1e-16_ohm_m2": 18.5, "lowest_plasma_frequency_eV": 2.77, "highest_plasma_frequency_eV": 3.77, "resistivity_times_mean_free_path_along_best_axis_1e-16_ohm_m2": 15.4, "resistivity_times_mean_free_path_along_worst_axis_1e-16_ohm_m2": 23.7}, "structure": {"cell": {"a": 10.772, "b": 4.026, "c": 7.098, "beta": 110.69}, "sites": [["La", "4i", 0.3742, 0, 0.2425], ["Pd", "2a", 0, 0, 0], ["Pd", "4i", 0.1275, 0, 0.4379], ["Zn", "4i", 0.348, 0, 0.775]], "relaxed_in": "r²SCAN", "starting_structure": "a calculated one from the Alexandria database"}, "ground_state": {"method": "r²SCAN", "program": "dft", "energy_above_hull_meV_per_atom": 90, "magnetic_order": "none"}, "notes_on_the_results": {"notes": ["The plasma frequency is 3.77 eV along b, 3.42 at 12° from the normal to the ab plane and 2.77 at 12° from a, with a root mean square of 3.35. On their own k-mesh, these sums have 0.60 states per eV and atom at the Fermi level.", "The resistivity times λ is 15.4 × 10⁻¹⁶ Ω m² along b, 18.2 at 22° from the normal to the ab plane and 23.7 at 4° from [10−1], with a harmonic mean of 18.5.", "The remaining notes are on the crystal's structure and ground state.", "Another structure of this formula, one from Alexandria in space group Cmcm, lies 81 meV per atom below the crystal."]}, "run_times": {"this_property": ["r²SCAN single point with band energies, 5 runs (7 atoms, 300 k-points): from 9 s (bands at 144 k-points) to 28 s (bands at 1,102 k-points) on 16 vCPUs, summing to 91 s.", "BoltzTraP2, band interpolation and Boltzmann transport, 3 runs (7 atoms, 5 bands): from 3 s (144 irreducible k-points) to 5 s (1,102 irreducible k-points) on 4 vCPUs (Intel Xeon), summing to 11 s.", "Together these used 25 vCPU-minutes."]}}